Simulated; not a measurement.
{"material": "amorphous Si₉₃Sr₇ oxynitride with 78% N", "family": "silicate glasses and oxynitrides", "design": {"base": "Si", "second": "Sr", "second_percent": 7, "third": null, "third_percent": 0, "fourth": null, "fourth_percent": 0, "nitrogen": 78}, "nominal_atomic_percent": {"N": 45.34, "O": 12.79, "Si": 38.94, "Sr": 2.93}, "method": "One cell of this glass, which learned potentials quenched from the melt and DFT then relaxed. One cell's values scatter about the glass's. Springs kept the hot anions from pairing. So fast a quench leaves more disorder than a real glass has, and the composition may really crystallise or unmix. VASP then calculated the cells in r²SCAN+rVV10 at one k-point, without spin. A cell counts as relaxed if no force is over 0.15 eV/Å. A learned potential proposes how the ions follow a strain or a field, and directions in which it slides are pinned. That can leave one cell's modulus a fifth too high. The moduli are Voigt's averages, an upper bound. Neighbours are counted within 1.32 times the cation's usual distance to its three nearest anions, and their means are over the cations. The mean bond length averages each kind of bond's median. The formation energy is from the elements' crystals and molecules, whose runs had their own cutoff and k-meshes, with no correction. The electrons' responses are plain r²SCAN's. The spectrum is of independent electrons on a finer mesh, with the empty bands raised by HSE06's shift. Tauc's line is fitted where α is 30,000 to 200,000 per cm, and no gap is given where it ends well below the cells' lowest transitions. The index is at 633 nm, from ε∞ in a finite field, with that spectrum's dispersion.", "check_against_measurements": {"summary": "Against measurements on dense films and bulk glasses of oxides and oxynitrides, this method's mean error, and its root-mean-square error in a change, were: density 1% low and 5% (45 cases); Young's modulus 18% low and 21% (29 cases); index 1% high and 3% (34 cases); dielectric constant κ 3% low and 37% (76 cases); Tauc gap 13% low and 23% (31 cases, and 1 with no value). Over amorphous materials of all sorts, they were 1% high and 2% for 50 bond lengths, and 1% high and 13% for 53 coordination numbers. No formation energy or thermal conductivity was compared.", "properties": {"density": {"bar": "met", "least_change_taken_as_resolved": "12%"}, "Young's modulus": {"bar": "missed, with an error in a change of 21% (23% among films), against a bar of 11% and 64% for predicting no change", "least_change_taken_as_resolved": "26%"}, "refractive index": {"bar": "missed, with an error in a change of 4.1% among films, against a bar of 3.5% and 19% for predicting no change", "least_change_taken_as_resolved": "7%"}, "dielectric constant κ": {"bar": "missed, with an error in a change of 37% (45% among films), against a bar of 15% and 90% for predicting no change", "least_change_taken_as_resolved": "45%"}, "Tauc gap": {"bar": "missed, with an error in a change of 23%, against a bar of 9% and 39% for predicting no change", "least_change_taken_as_resolved": "26%"}, "mean bond length": {"bar": "missed, with an error in a change of 2.7% among films, against a bar of 2% and 22% for predicting no change", "least_change_taken_as_resolved": "4%"}, "mean coordination number": {"bar": "missed, with an error in a change of 13% (15% among films), against a bar of 10% and 69% for predicting no change", "least_change_taken_as_resolved": "17%"}}}, "atoms_in_the_cell": {"N": 44, "O": 13, "Si": 38, "Sr": 3}, "density_g_per_cm3": 3.22, "youngs_modulus_gpa": 223.724, "mean_coordination": 4.293, "mean_bond_length_angstrom": 1.838, "formation_energy_ev_per_atom": -1.517, "static_dielectric_constant": 8.022, "refractive_index": 1.945, "tauc_gap_ev": 5.081, "bulk_modulus_gpa": 158.182, "shear_modulus_gpa": 88.479, "electronic_dielectric_constant": 3.691, "hse06_gap_between_levels_at_gamma_ev": 4.424, "failures": [], "structure_from_the_learned_potential": {"cubic_cell_side_angstrom": 10.365, "positions_angstrom": {"N": [[0.944, 7.526, 7.895], [9.989, 3.621, 2.881], [9.354, 1.274, 4.323], [5.767, 7.903, 2.813], [1.792, 6.531, 5.848], [6.838, 10.313, 1.304], [3.857, 3.291, 10.268], [9.015, 6.294, 4.438], [7.003, 7.357, 6.635], [3.797, 2.643, 7.271], [3.054, 5.433, 8.154], [6.518, 5.505, 4.406], [7.752, 7.797, 1.042], [0.43, 4.757, 8.064], [2.189, 9.446, 6.451], [5.023, 1.835, 1.889], [9.353, 2.335, 7.094], [8.209, 9.05, 3.634], [6.413, 9.275, 8.776], [5.923, 5.635, 1.415], [1.284, 4.23, 0.55], [1.446, 9.873, 1.656], [5.395, 1.224, 9.44], [6.932, 3.115, 0.263], [4.097, 6.285, 3.91], [7.988, 10.247, 6.51], [8.656, 7.893, 8.372], [10.13, 6.519, 10.147], [10.032, 4.0, 5.449], [0.006, 8.677, 5.141], [10.144, 7.536, 2.371], [4.343, 9.154, 4.814], [6.476, 0.588, 4.129], [3.178, 4.285, 5.424], [4.813, 0.26, 6.701], [1.424, 1.951, 5.721], [9.535, 1.45, 1.174], [1.312, 5.3, 3.426], [2.452, 2.836, 2.295], [8.12, 1.054, 9.199], [8.183, 5.182, 6.982], [3.865, 1.626, 4.476], [7.03, 5.87, 9.528], [0.115, 9.574, 9.685]], "O": [[1.58, 1.492, 10.305], [4.887, 3.838, 3.561], [8.526, 5.275, 1.398], [5.019, 7.63, 10.217], [3.975, 9.399, 2.12], [4.263, 8.143, 7.631], [6.58, 2.157, 7.203], [7.589, 2.358, 2.662], [3.565, 9.589, 9.762], [9.278, 3.651, 9.771], [5.294, 4.815, 6.521], [2.339, 8.02, 3.401], [2.329, 7.721, 0.869]], "Si": [[4.803, 8.731, 9.016], [10.176, 2.3, 5.527], [7.184, 4.756, 0.559], [9.477, 7.901, 3.996], [2.387, 2.83, 0.505], [8.003, 1.38, 7.482], [7.645, 6.106, 5.548], [10.205, 8.012, 9.086], [7.127, 8.844, 2.265], [0.109, 4.824, 9.76], [2.515, 5.72, 4.562], [4.117, 8.235, 3.409], [9.159, 6.794, 1.158], [4.969, 4.856, 4.887], [6.462, 1.192, 2.495], [9.187, 2.135, 2.768], [1.147, 8.127, 6.252], [0.407, 0.323, 0.522], [3.833, 4.397, 7.162], [1.317, 8.138, 2.118], [6.751, 0.195, 9.865], [8.509, 2.308, 10.315], [10.05, 4.942, 4.084], [2.956, 9.302, 0.88], [7.551, 8.804, 7.421], [7.743, 6.445, 8.049], [5.238, 2.45, 0.261], [5.114, 1.597, 7.73], [4.996, 0.386, 4.972], [1.604, 5.991, 7.514], [4.001, 2.575, 3.027], [6.42, 6.965, 0.346], [1.182, 4.014, 2.301], [9.522, 4.142, 7.061], [3.81, 9.208, 6.458], [5.758, 6.218, 3.047], [2.968, 2.538, 5.69], [8.082, 0.045, 4.728]], "Sr": [[1.309, 0.781, 7.962], [3.499, 5.684, 0.134], [1.646, 0.062, 4.175]]}}, "structure_relaxed_by_dft": {"cubic_cell_side_angstrom": 10.357, "positions_angstrom": {"N": [[0.925, 7.52, 7.88], [9.987, 3.616, 2.882], [9.35, 1.273, 4.315], [5.762, 7.896, 2.802], [1.792, 6.532, 5.844], [6.837, 10.309, 1.307], [3.861, 3.301, 10.254], [9.008, 6.286, 4.441], [7.005, 7.348, 6.624], [3.795, 2.647, 7.271], [3.049, 5.44, 8.159], [6.508, 5.504, 4.403], [7.749, 7.785, 1.047], [0.436, 4.749, 8.055], [2.187, 9.437, 6.438], [5.018, 1.836, 1.891], [9.344, 2.331, 7.079], [8.195, 9.039, 3.634], [6.401, 9.265, 8.766], [5.916, 5.624, 1.407], [1.283, 4.223, 0.548], [1.434, 9.856, 1.654], [5.385, 1.219, 9.436], [6.925, 3.102, 0.26], [4.091, 6.292, 3.905], [7.983, 10.237, 6.507], [8.643, 7.888, 8.372], [10.119, 6.51, 10.137], [10.038, 3.998, 5.446], [0.004, 8.684, 5.131], [10.132, 7.522, 2.375], [4.342, 9.157, 4.806], [6.478, 0.596, 4.136], [3.175, 4.294, 5.423], [4.806, 0.262, 6.698], [1.429, 1.939, 5.716], [9.529, 1.449, 1.172], [1.311, 5.3, 3.416], [2.456, 2.835, 2.291], [8.113, 1.047, 9.193], [8.178, 5.172, 6.977], [3.868, 1.633, 4.478], [7.019, 5.86, 9.519], [0.13, 9.574, 9.667]], "O": [[1.584, 1.492, 10.301], [4.873, 3.849, 3.561], [8.521, 5.257, 1.396], [5.011, 7.63, 10.211], [3.966, 9.393, 2.111], [4.256, 8.124, 7.617], [6.574, 2.154, 7.205], [7.586, 2.363, 2.656], [3.547, 9.582, 9.743], [9.27, 3.642, 9.755], [5.288, 4.823, 6.527], [2.343, 8.005, 3.402], [2.32, 7.707, 0.869]], "Si": [[4.794, 8.723, 9.001], [10.173, 2.298, 5.516], [7.177, 4.742, 0.553], [9.463, 7.894, 3.996], [2.393, 2.833, 0.503], [7.998, 1.374, 7.48], [7.636, 6.093, 5.546], [10.19, 8.008, 9.082], [7.124, 8.841, 2.258], [0.109, 4.819, 9.75], [2.509, 5.731, 4.551], [4.117, 8.231, 3.406], [9.151, 6.781, 1.158], [4.961, 4.861, 4.892], [6.459, 1.195, 2.5], [9.183, 2.135, 2.764], [1.141, 8.125, 6.244], [0.404, 0.325, 0.525], [3.826, 4.401, 7.168], [1.307, 8.126, 2.123], [6.746, 0.187, 9.864], [8.497, 2.3, 10.307], [10.046, 4.938, 4.082], [2.941, 9.296, 0.872], [7.536, 8.796, 7.419], [7.738, 6.433, 8.043], [5.232, 2.446, 0.261], [5.108, 1.595, 7.735], [5.0, 0.391, 4.973], [1.602, 5.99, 7.507], [4.004, 2.576, 3.026], [6.413, 6.959, 0.347], [1.181, 4.01, 2.297], [9.52, 4.135, 7.056], [3.809, 9.199, 6.449], [5.756, 6.21, 3.035], [2.97, 2.54, 5.691], [8.083, 0.039, 4.729]], "Sr": [[1.362, 0.78, 7.962], [3.493, 5.691, 0.148], [1.676, 0.065, 4.159]]}}, "run_times": ["melt and quench on the learned potential PET-MAD-S 1.6 (with VASP's single points, to correct its pressure), 6 runs (98 to 101 atoms): 2,548 to 4,538 s each on 4 vCPUs (Intel Xeon).", "r²SCAN+rVV10 relaxation in VASP, 6 runs (98 to 101 atoms): 161 to 359 s each on 16 vCPUs (AMD EPYC, Intel Xeon).", "r²SCAN response to a field in VASP, 4 runs (98 to 100 atoms): 556 to 1,049 s each on 16 vCPUs (AMD EPYC, Intel Xeon).", "r²SCAN+rVV10 force constants in VASP, 4 runs (98 to 100 atoms): 332 to 570 s each on 16 vCPUs (AMD EPYC, Intel Xeon).", "r²SCAN+rVV10 elastic constants in VASP, 6 runs (98 to 101 atoms): 431 to 634 s each on 16 vCPUs (AMD EPYC, Intel Xeon).", "HSE06 levels in VASP, 4 runs (98 to 100 atoms): 94 to 186 s each on 16 vCPUs (AMD EPYC, Intel Xeon).", "r²SCAN optical spectrum in VASP, 4 runs (98 to 100 atoms): 262 to 375 s each on 16 vCPUs (AMD EPYC, Intel Xeon)."]}